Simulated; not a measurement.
{"fragment": "CH2CH2I", "formula": "C2H4I", "face": "Ru(0001)", "about": "Part of a network of reactions for the thermal atomic layer deposition of Ru on itself. The slab was cut from the crystal at rev-vdW-DF2's lattice (a = 2.711, c = 4.276 Å), and is 6.4 Å thick, with its lowest 50% of atoms held. In rev-vdW-DF2's tests of this slab with Cl, CO and an adatom, a finer k-mesh than the energies' moved an energy of adsorption by up to 0.01 eV (0.5%), a wider cell (where the site was the same) by 0.01 eV (0.6%), and more held layers by 0.07 eV (3.3%), where the percentages are of those energies' mean size.", "method": "Plane-wave PAW DFT. rev-vdW-DF2 made the structures and vibrations, from starts that learned potentials proposed, and r²SCAN+rVV10, optB88-vdW and RPBE are single points on those structures. optB88-vdW is close kin to rev-vdW-DF2, so their agreement shows little, and RPBE has no dispersion, so it binds large fragments too weakly. A star marks what is adsorbed. Each fragment is alone in its cell on a clean face, where a film that grows is crowded and rough. Energies are electronic, with no zero-point energy unless they say so. The slab is Ru64, with its lowest 32 atoms held, in a cell of 1.02 nm² by 22.5 Å, with a dipole correction. Its k-mesh is 2×2 shifted for structures and 3×3 shifted for energies, which are extrapolated from a Gaussian smearing of 0.2 eV. Each energy had a search for lower electronic states. rev-vdW-DF2's also tested for a magnet, and the other methods have spin only where it found one. Free molecules and solids were relaxed in rev-vdW-DF2 too, in cells and meshes of their own, and each method has one cutoff for them and the slab. Atoms count as bonded within 1.22 times the sum of their covalent radii plus 0.1 Å, and hollows of different stacking aren't told apart. Wavenumbers are with the slab held still, so by the reduced mass the stretch of a bond to one of its atoms is too low, by up to about half where that atom is much the lighter.", "search": "The learned potential PET-MAD relaxed 112 starts, which were made by docking it at random sites. It then tried 64 changes to the lowest. Another learned potential relaxed 144 more starts. DFT relaxed 3 of the proposed structures.", "known_errors": ["Against 9 binding energies of H, O and small molecules on Ru, Rh and Ir, derived from measurements, the mean absolute error was 0.33 eV (29% of the mean size) in rev-vdW-DF2, 0.49 (43%) in r²SCAN+rVV10, 0.33 (29%) in optB88-vdW and 0.29 (25%) in RPBE. In rev-vdW-DF2, all of them were too strong. RPBE's error is mostly that of NH₃ and two alkanes, which it binds too weakly or not at all. In rev-vdW-DF2, 7 differences between them of over 0.2 eV (0.61 on average) were 25% off, and 100% had the right sign. So rev-vdW-DF2 missed our pass mark (0.2 eV and 25%, with differences under 50% off and 85% right in sign). Trends between faces are barely tested. No measured case had a halogen, a precursor or a large ligand, or was on Mo or a compound.", "A random 75 early fragments were searched again, about three times as hard and from another seed. In rev-vdW-DF2 that found a state over 0.1 eV lower (3% of a mean formation energy) in 6 of them, by at most 0.8 eV. The larger ones among them had had about 50 to 65 starts on PET-MAD, where later ones have 112."], "first_starts_that_became_something_else_on_PET-MAD": {"C2H4* + I*": 65}, "run_times": ["a search for a fragment's poses with the learned potential PET-MAD (71 atoms): 662 s on 16 vCPUs (AMD EPYC).", "relaxations with a learned potential, and not DFT (71 atoms): 27 s on one shared H100.", "rev-vdW-DF2 relaxation of a slab, 4 runs (64 to 71 atoms): 29 to 426 s each on 16 vCPUs (AMD EPYC).", "rev-vdW-DF2 single point on a slab, with a search for lower electronic states, 2 runs (64 atoms): 16 to 310 s each on 16 vCPUs (AMD EPYC).", "r²SCAN+rVV10 single point on a slab, with a search for lower electronic states (64 atoms): 130 s on 16 vCPUs (AMD EPYC).", "optB88-vdW single point on a slab, with a search for lower electronic states (64 atoms): 32 s on 16 vCPUs (AMD EPYC).", "RPBE single point on a slab, with a search for lower electronic states (64 atoms): 24 s on 16 vCPUs (AMD EPYC)."]}